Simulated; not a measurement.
{"property": "hyperfine couplings of a paramagnetic defect, as ESR and ENDOR would see them", "host": "α-quartz SiO₂", "formula": "SiO2", "defect": "F on a site of O next to F on a site of O", "symbol": "F_O–F_O", "charge": -1, "spin_S": "1/2", "method": "Every coupling is calculated by DFT, and not measured, in the plane-wave PAW program VASP 6.6.1 (a patched build), with the tensors as in Szász, Hornos, Marsman and Gali (Phys. Rev. B 88, 075202). Each is under its method's name: the screened hybrid HSE06; DD-PBE0, an unscreened hybrid with a share of 1/ε∞ = 0.417 of exact exchange (with ε∞ from r²SCAN in our DFT code); the meta-GGA r²SCAN; or the GGA PBEsol. With less exact exchange a trapped carrier tends to spread further. The cell has 144 sites, on r²SCAN's lattice from our DFT code, with the Γ point alone, a cutoff of 400 eV and the PAW files F, O and Si_GW. The starting structure and the spin came from an earlier search over sites, shapes and spins, in r²SCAN and HSE06 in our DFT code. HSE06 relaxed it at that spin, aiming at forces under 0.05 eV/Å. Each method was then made self-consistent at that one structure and spin, from HSE06's orbitals. The contact term includes VASP's perturbative term for the core's polarisation at F and O, which VASP finds with a GGA's potential in every method. It leaves out the frozen core's polarisation at Si. The calculation is scalar-relativistic, with no spin–orbit coupling, and so has no g shift and no orbital term. It has no vibrations either. Nuclear spins, moments and abundances are from EasySpin's table, after Stone (IAEA INDC(NDS)-0658 and 0650).", "lab_check": "For nuclei other than transition-metal guests' own, the method passed its check against 73 measured couplings of 45 centres: HSE06's median error in a coupling's size was 7%, with 65 within 30%. DD-PBE0's was 7%, r²SCAN's 10% and PBEsol's 19%. HSE06's median error in 16 measured quadrupole couplings' sizes was 8%, and 58 of 71 centres had the point group of their source's model. Signs weren't checked, and many of the measured values were read from abstracts or from others' tables. Another 8 measured centres have no finished calculation.", "known_error": "In tests in HSE06 on a few centres, the largest coupling of the atom with the most spin changed by up to 7% in a cell twice as large (5 centres, in SiC, AlN, Si₃N₄ and HfO₂), by up to 3% with a higher cutoff and finer grids (9 centres), and by under 1% when relaxed further (10). In the first two of those tests, weaker couplings changed by up to 11% and 6%. All of those were at the Γ point. For five more centres in smaller cells of InGaZnO₄, In₂O₃ and ZnO, three of them at a mean-value point, the higher cutoff and finer grids changed none by over 4%. In narrower gaps the spin reaches further, and the errors are larger: for Se⁺ in Si, in PBEsol, 512 sites on a mesh changed the nearest Si's coupling by about 20%, and a weaker one by over a factor of two. Each PAW file was tested on a few small radicals or free ions, against all-electron X2C in PySCF in the same functional, with the coupling's operator by our own code. Each isotope below has VASP's error in a for the worst test with s-like spin, and for the worst with pure p or d spin, whose a comes from polarisation alone, where there was such a test. Those errors are percentages of the all-electron HSE06 value, and a positive one lies on the side away from zero. With p or d spin, much of r²SCAN's and PBEsol's difference from HSE06 in a is this error in the core's treatment, so b and the atoms' spins compare the functionals more fairly. The field gradients weren't tested in that way. Quadrupole couplings of B, Zn, Ga, Ge and In may be somewhat off. Searching 61 defects again, with three times the random moves, found a lower state at 7 of their 183 stable charges (4%).", "definitions": "Couplings are for H = S·A·I, with the state's whole spin S, and include the sign of the isotope's magnetic moment. The isotropic part a is the contact term. The axial part b is half of the dipolar principal value of largest size, so an axial tensor has a + 2b along its axis and a − b across it. At g = 2, 28.0 MHz splits a line by 1 mT. Vzz is the electric field gradient's principal value of largest size, and η is |Vxx − Vyy|/|Vzz|. In the methods other than HSE06, b and Vzz are from the principal values whose axes lie nearest to HSE06's. An atom's spin is the net spin, in electrons, of all the space that is nearer to it than to any other atom, so a vacancy's is shared among its neighbours. The parts by angular momentum are those within its PAW sphere, which misses much of a diffuse orbital and can take in some of a neighbour's. Places are in Å from the defect's middle. They and the axes are in the Cartesian frame of the primitive cell below. A small v is a vacancy.", "notes": ["In the search this charge was never the lowest, at any Fermi level in the gap, so it would be seen only out of equilibrium, as after light or irradiation."], "structure_in_HSE06": {"in_words": "One Si lies between the sites, with 1 F at 1.65 Å, 2 O at 1.70 Å and 1 Si at 2.35 Å. One F lies between the sites, with 1 Si at 1.65 Å. One F lies 0.49 Å from a 2-fold site of O, with 1 Si at 1.58 Å. A 4-fold site of Si is empty, 1.07 Å from the Si, 1.57 Å from the F and 2.08 Å from the F. A 2-fold site of O is empty, 1.23 Å from the Si, 1.30 Å from the F and 3.07 Å from the F. The two empty sites are 1.62 Å apart. A host's atom between the sites, with an empty site beside it, has sometimes just swung aside, with its bonds whole.", "atoms_as_element_x_y_z_spin": ["Si 0.34 0.90 -0.63 0.44", "F -0.77 0.34 0.45 0.03", "F -0.24 -2.03 0.17 0.00", "O 1.59 -0.14 -1.10 0.03", "Si -1.25 -2.34 1.34 0.00", "Si 1.42 2.03 1.12 0.24", "O -0.67 0.52 -1.96 0.06"]}, "spin_on_all_atoms_by_element": {"HSE06": {"F": 0.03, "O": 0.27, "Si": 0.69}, "DD-PBE0": {"F": 0.03, "O": 0.27, "Si": 0.7}, "r²SCAN": {"F": 0.03, "O": 0.28, "Si": 0.69}, "PBEsol": {"F": 0.04, "O": 0.29, "Si": 0.67}}, "isotopes": {"²⁹Si": {"I": "1/2", "γ/2π_MHz/T": -8.465, "natural_abundance_percent": 4.6832, "tests_on_radicals": {"with s-like spin": {"all_electron_a_in_HSE06_MHz": -416, "VASP's_error_percent": {"HSE06": 1, "r²SCAN": -5, "PBEsol": 2}}, "with pure p spin": {"all_electron_a_in_HSE06_MHz": -145, "VASP's_error_percent": {"HSE06": 3, "r²SCAN": -15, "PBEsol": 8}}, "VASP's_error_in_b_in_HSE06_percent": -1}}, "¹⁹F": {"I": "1/2", "γ/2π_MHz/T": 40.078, "natural_abundance_percent": 100.0, "tests_on_radicals": {"with s-like spin": {"all_electron_a_in_HSE06_MHz": 999, "VASP's_error_percent": {"HSE06": -1, "r²SCAN": 7, "PBEsol": 0}}, "with pure p spin": {"all_electron_a_in_HSE06_MHz": 153, "VASP's_error_percent": {"HSE06": 32, "r²SCAN": 205, "PBEsol": 59}}, "VASP's_error_in_b_in_HSE06_percent": 1}}, "¹⁷O": {"I": "5/2", "γ/2π_MHz/T": -5.774, "Q_barn": -0.0256, "natural_abundance_percent": 0.038, "tests_on_radicals": {"with s-like spin": {"all_electron_a_in_HSE06_MHz": -275, "VASP's_error_percent": {"HSE06": 3, "r²SCAN": 15, "PBEsol": 6}}, "with pure p spin": {"all_electron_a_in_HSE06_MHz": -58.8, "VASP's_error_percent": {"HSE06": 5, "r²SCAN": 69, "PBEsol": 19}}, "VASP's_error_in_b_in_HSE06_percent": 2}}}, "about_the_shells": "No symmetry was imposed on the runs. The approximate point group has those of the crystal's operations that keep the nearby atoms within 0.07 Å (0.2 Å in a flexible network, if its bonds match), and the main spins and their couplings within 15%, in HSE06 or on a mesh if one was run. Spins and tensors are averaged over it, since the supercell and its k-point often have less symmetry than the defect. Where they split like nuclei by more than that, the group found is too low. A shell is the nuclei of one element that lie about as far from the defect's middle and whose principal values match within about 5% of the largest, by symmetry or by chance. Its values are their mean, and its place, neighbours and axis are those of one of them. Only the defect's own atoms, those with the most spin and the most strongly coupled are given, and none that lies nearly as close to the defect's image in the next cell. The values are for one frozen structure, whose spin can be gathered on fewer atoms than ESR finds. A real centre that hops or tunnels between like distortions shows their average, and one on another of the host's sites may differ.", "approximate_point_group": "C1", "shells": [{"nucleus": "²⁹Si", "count": 1, "role": "the defect's own and the one with the most spin in HSE06", "place_Å": "0.34 0.90 -0.63", "neighbours": "1 F at 1.65 Å, 2 O at 1.70 Å and 1 Si at 2.35 Å", "spin_on_each_atom": {"HSE06": 0.435, "DD-PBE0": 0.444, "r²SCAN": 0.433, "PBEsol": 0.411}, "spin_in_its_sphere_in_HSE06": {"s": 0.063, "p": 0.105, "d": 0.021}, "isotropic_a_MHz": {"HSE06": -584, "DD-PBE0": -602, "r²SCAN": -589, "PBEsol": -542}, "axial_b_MHz": {"HSE06": -41.5, "DD-PBE0": -43.1, "r²SCAN": -41.6, "PBEsol": -37.5}, "principal_values_in_HSE06_MHz": [-667, -549, -537], "axis_of_b_in_HSE06": "-0.02 0.90 -0.44"}, {"nucleus": "¹⁹F", "count": 1, "role": "the defect's own", "place_Å": "-0.77 0.34 0.45", "from_the_nearest_atom_with_the_most_spin_Å": 1.65, "neighbours": "1 Si at 1.65 Å", "spin_on_each_atom": {"HSE06": 0.032, "DD-PBE0": 0.032, "r²SCAN": 0.033, "PBEsol": 0.034}, "spin_in_its_sphere_in_HSE06": {"p": 0.012}, "isotropic_a_MHz": {"HSE06": 5.6, "DD-PBE0": 9.09, "r²SCAN": 19.0, "PBEsol": -0.46}, "core's_part_of_a_in_HSE06_MHz": -20.9, "axial_b_MHz": {"HSE06": 39.6, "DD-PBE0": 38.7, "r²SCAN": 41.1, "PBEsol": 41.7}, "principal_values_in_HSE06_MHz": [84.8, -39.1, -28.9], "axis_of_b_in_HSE06": "0.62 -0.38 0.69"}, {"nucleus": "¹⁹F", "count": 1, "role": "the defect's own", "place_Å": "-0.24 -2.03 0.17", "from_the_nearest_atom_with_the_most_spin_Å": 3.09, "neighbours": "1 Si at 1.58 Å", "spin_on_each_atom": {"HSE06": 0.0, "DD-PBE0": 0.0, "r²SCAN": 0.0, "PBEsol": 0.001}, "isotropic_a_MHz": {"HSE06": -0.38, "DD-PBE0": -0.57, "r²SCAN": -0.73, "PBEsol": 0.33}, "core's_part_of_a_in_HSE06_MHz": -0.04, "axial_b_MHz": {"HSE06": 0.98, "DD-PBE0": 0.99, "r²SCAN": 0.93, "PBEsol": 0.94}, "principal_values_in_HSE06_MHz": [-1.79, 1.59, -0.93], "axis_of_b_in_HSE06": "0.33 0.94 -0.06"}, {"nucleus": "²⁹Si", "count": 1, "place_Å": "1.42 2.03 1.12", "from_the_nearest_atom_with_the_most_spin_Å": 2.35, "neighbours": "3 O at 1.65 to 1.68 Å and 1 Si at 2.35 Å", "spin_on_each_atom": {"HSE06": 0.237, "DD-PBE0": 0.237, "r²SCAN": 0.236, "PBEsol": 0.234}, "spin_in_its_sphere_in_HSE06": {"s": 0.056, "p": 0.055, "d": 0.01}, "isotropic_a_MHz": {"HSE06": -528, "DD-PBE0": -535, "r²SCAN": -517, "PBEsol": -507}, "axial_b_MHz": {"HSE06": -24.3, "DD-PBE0": -25.4, "r²SCAN": -25.0, "PBEsol": -21.8}, "principal_values_in_HSE06_MHz": [-577, -509, -497], "axis_of_b_in_HSE06": "0.25 0.96 0.13"}, {"nucleus": "¹⁷O", "count": 1, "place_Å": "-0.67 0.52 -1.96", "from_the_nearest_atom_with_the_most_spin_Å": 1.7, "neighbours": "2 Si at 1.58 to 1.70 Å", "spin_on_each_atom": {"HSE06": 0.059, "DD-PBE0": 0.059, "r²SCAN": 0.059, "PBEsol": 0.059}, "spin_in_its_sphere_in_HSE06": {"s": 0.01, "p": 0.03}, "isotropic_a_MHz": {"HSE06": -96.1, "DD-PBE0": -97.3, "r²SCAN": -100, "PBEsol": -93.9}, "core's_part_of_a_in_HSE06_MHz": 3.64, "axial_b_MHz": {"HSE06": -6.76, "DD-PBE0": -6.92, "r²SCAN": -6.94, "PBEsol": -6.38}, "principal_values_in_HSE06_MHz": [-110, -89.9, -88.9], "axis_of_b_in_HSE06": "0.40 0.82 0.40", "quadrupole_coupling_eQVzz/h_MHz": {"HSE06": -5.36, "DD-PBE0": -5.44, "r²SCAN": -5.12, "PBEsol": -5.08}, "η_in_HSE06": 0.14}, {"nucleus": "¹⁷O", "count": 1, "place_Å": "2.24 1.53 2.49", "from_the_nearest_atom_with_the_most_spin_Å": 3.71, "neighbours": "2 Si at 1.59 to 1.68 Å", "spin_on_each_atom": {"HSE06": 0.056, "DD-PBE0": 0.055, "r²SCAN": 0.058, "PBEsol": 0.057}, "spin_in_its_sphere_in_HSE06": {"s": 0.005, "p": 0.035}, "isotropic_a_MHz": {"HSE06": -48.7, "DD-PBE0": -48.5, "r²SCAN": -53.5, "PBEsol": -49.1}, "core's_part_of_a_in_HSE06_MHz": 5.66, "axial_b_MHz": {"HSE06": -8.15, "DD-PBE0": -8.17, "r²SCAN": -8.58, "PBEsol": -8.01}, "principal_values_in_HSE06_MHz": [-65.0, -41.1, -40.0], "axis_of_b_in_HSE06": "0.55 0.38 0.74", "quadrupole_coupling_eQVzz/h_MHz": {"HSE06": -4.77, "DD-PBE0": -4.87, "r²SCAN": -4.5, "PBEsol": -4.51}, "η_in_HSE06": 0.37}, {"nucleus": "²⁹Si", "count": 1, "place_Å": "-2.14 0.15 -2.41", "from_the_nearest_atom_with_the_most_spin_Å": 3.14, "neighbours": "4 O at 1.58 to 1.63 Å", "spin_on_each_atom": {"HSE06": 0.009, "DD-PBE0": 0.008, "r²SCAN": 0.009, "PBEsol": 0.01}, "spin_in_its_sphere_in_HSE06": {"s": 0.003, "p": 0.004, "d": 0.002}, "isotropic_a_MHz": {"HSE06": -28.7, "DD-PBE0": -25.7, "r²SCAN": -29.9, "PBEsol": -34.1}, "axial_b_MHz": {"HSE06": -1.76, "DD-PBE0": -1.72, "r²SCAN": -1.8, "PBEsol": -1.78}, "principal_values_in_HSE06_MHz": [-32.2, -27.0, -26.8], "axis_of_b_in_HSE06": "0.94 -0.23 0.24"}, {"nucleus": "¹⁷O", "count": 1, "place_Å": "-0.78 3.95 -1.27", "from_the_nearest_atom_with_the_most_spin_Å": 3.31, "neighbours": "2 Si at 1.60 to 1.61 Å", "spin_on_each_atom": {"HSE06": 0.04, "DD-PBE0": 0.041, "r²SCAN": 0.04, "PBEsol": 0.041}, "spin_in_its_sphere_in_HSE06": {"s": 0.003, "p": 0.008}, "isotropic_a_MHz": {"HSE06": -25.1, "DD-PBE0": -24.4, "r²SCAN": -27.9, "PBEsol": -28.4}, "core's_part_of_a_in_HSE06_MHz": 1.07, "axial_b_MHz": {"HSE06": -2.07, "DD-PBE0": -2.12, "r²SCAN": -2.27, "PBEsol": -1.93}, "principal_values_in_HSE06_MHz": [-29.2, -23.0, -23.0], "axis_of_b_in_HSE06": "-0.45 0.87 -0.20", "quadrupole_coupling_eQVzz/h_MHz": {"HSE06": -5.74, "DD-PBE0": -5.83, "r²SCAN": -5.5, "PBEsol": -5.43}, "η_in_HSE06": 0.03}], "agreement_between_methods": {"about": "Each is against HSE06. The overlap is 1 − Σ|s − s′|/Σ(|s| + |s′|) over all atoms, and is 1 where their spins are the same. The counts and the mean are over the shells above that have a principal value of 5 MHz or more in HSE06, and the mean is of the changes' sizes, in the principal value whose axis lies nearest to that of HSE06's largest.", "DD-PBE0": {"overlap_of_the_atoms'_spins": 0.99, "shells_with_the_same_sign_of_a": "7 of 7", "same_strongest_shell": true, "mean_change_in_the_largest_principal_value_percent": 3}, "r²SCAN": {"overlap_of_the_atoms'_spins": 0.99, "shells_with_the_same_sign_of_a": "7 of 7", "same_strongest_shell": true, "mean_change_in_the_largest_principal_value_percent": 7}, "PBEsol": {"overlap_of_the_atoms'_spins": 0.97, "shells_with_the_same_sign_of_a": "6 of 7", "same_strongest_shell": true, "mean_change_in_the_largest_principal_value_percent": 6}}, "host_crystal": {"space_group": "P3_221", "primitive_cell_Å": ["4.9192 0.0000 0.0000", "-2.4596 4.2602 0.0000", "0.0000 0.0000 5.4160"], "supercell_matrix": [[-2, 1, 0], [-2, -3, 0], [2, 1, 2]], "nearest_image_Å": 13}, "run_times": ["a rough start in PBEsol or PBEsol+U, an HSE06 relaxation, and the couplings in HSE06 and then in the three other methods, in VASP (144 atoms): 4,852 s on 16 vCPUs (AMD EPYC)."]}